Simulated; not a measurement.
{"formula": "TiSe2", "space_group": "R-3m", "property": "electron–phonon coupling and superconductivity", "method": {"name": "An attempt at harmonic phonons and their coupling to the electrons by linear response in r²SCAN, without spin–orbit coupling", "program": "dft", "known_error": "In our tests, several metals that have been made had an imaginary phonon in PBEsol, and of the 48 that didn't, three had one in r²SCAN."}, "notes": ["The second relaxation and the linear response have no dispersion forces."], "caution": "The crystal's structure or ground state is in some doubt; see the notes after the results.", "values": {"electron_phonon_coupling_lambda": null, "superconducting_temperature_K": null}, "structure": {"cell": {"a": 3.541, "c": 18.834}, "sites": [["Ti", "3a", 0, 0, 0], ["Se", "6c", 0, 0, 0.2524]], "relaxed_in": "r²SCAN+rVV10", "starting_structure": "a calculated one from the Alexandria database"}, "ground_state": {"method": "r²SCAN+rVV10", "program": "dft", "energy_above_hull_meV_per_atom": 11, "magnetic_order": "none"}, "notes_on_the_results": {"notes": ["No value is given. In r²SCAN it has an imaginary harmonic phonon, of 4.7i meV at q = (0, 0.5, 1) in the reciprocal axes of the cell that is given. The crystal may distort, or be held by its atoms' own motion, or the functional may be wrong. A mode this small can also come from too few k-points. In that phonon, Ti has 86% of the atoms' mean square displacement and Se 14%. That displacement is 100% in the plane of a and b. Of the mean square motion between Ti and its nearest neighbours (Se), 42% is along the bonds and the rest across them. There were 2 runs, in which the phonons' mesh, the k-points and the Fermi surface's mesh stood for supercells of the following widths. At 12, 37 and 97 Å, some phonons came out imaginary between the calculated wavevectors. At 14, 28 and 100 Å, a calculated phonon was imaginary, at 4.7i meV. For the linear response, the crystal was first relaxed again in r²SCAN, where its volume is 5.2% larger and its cell's proportions change by 3%.", "The remaining notes are on the crystal's structure and ground state.", "The crystal's relaxation began in space group C2/m with 3 atoms in the primitive cell, and ended within 0.03 Å of the higher symmetry of space group R-3m.", "The crystal lies 11 meV per atom above another structure of this formula, in space group P-3m1."]}, "run_times": {"this_property": ["r²SCAN single point (3 atoms, 196 k-points): 5 s on 4 vCPUs (Intel Xeon).", "r²SCAN relaxation (3 atoms, 578 k-points, 6 steps): 14 s on 4 vCPUs (Intel Xeon).", "r²SCAN relaxation (3 atoms, 3,200 k-points, 2 steps): 8 s on 16 vCPUs (Intel Xeon).", "r²SCAN DFPT electron–phonon coupling with its ground state, Boltzmann resistivity and Eliashberg equations, completed despite an imaginary phonon (3 atoms, 675 k-points, 25-point q-mesh, 12,800-point fine k- and q-mesh): 54 min on 16 vCPUs (Intel Xeon).", "r²SCAN DFPT electron–phonon coupling with its ground state, Boltzmann resistivity and Eliashberg equations, stopped early after an imaginary phonon (3 atoms, 256 k-points, 32-point q-mesh): 22 s on 16 vCPUs (AMD EPYC).", "Together these used 15 vCPU-hours."]}}